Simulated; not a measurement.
{"formula": "Ga3AlP4", "space_group": "P-43m", "property": "a dopant's or impurity's charge states, levels and formation energy", "of": {"defect": "Zn on Al's site"}, "series": ["Guests on Al's site in Ga3AlP4 (P-43m)", "Zn on Al's site in different crystals"], "results": {"r²SCAN": {"method": {"name": "r²SCAN supercell at one k-point, searched from several starting structures in PBEsol, corrected for its size, and set against HSE06's band edges, with the energies of the states that are stable or nearly so from a larger supercell of 96 atoms", "program": "VASP 6.6.1 for the supercells and the alignment of the band edges, and our DFT code for the host's permittivities, gap in HSE06 and competing phases, with our own scripts for the search, the relaxations and the size correction", "known_error": "As it's run here, 23 levels of single acceptors were 0.20 eV from measured ones on average, or 48% of their mean depth, and mostly too deep. It gave no value for 1 more, which may be the harder ones. The tests of the method as it's run here weren't blind: the calculation, and our rules for which values count, were refined after results on those cases had been seen, though nothing was fitted to them. With earlier builds and no larger supercell, a blind test missed our pass mark on 15 acceptors, whose depths were 0.20 eV from measured ones on average (75% of the mean depth), and mostly too large. Formation energies were checked only for 8 interstitial 3d metals in Si, and were 0.43 eV (16%) from measured ones on average, and mostly too low.", "formation_energies": "They are VASP's, all lowered by 0.02 eV, which is our DFT code's difference from it on single points at a charge of −1, each with its own elements. That is because VASP's PAW files here are lighter."}, "values": {"host_band_gap_in_HSE06_eV": 2.29, "stable_charges": [0, -1], "transition_levels": [{"charges": "0/-1", "rests_on": "a hydrogen-like model with r²SCAN's band mass", "above_valence_band_eV": 0.08, "below_conduction_band_eV": 2.21, "kind": "shallow acceptor"}], "formation_energy_with_fermi_level_at_valence_band_top_eV": {"0": 1.0, "-1": 1.08}, "formation_energy_with_fermi_level_in_mid_gap_eV": -0.06, "growth_for_these_energies": {"favours_the_defect": "most", "chemical_potentials_from_elements_at_0_K_eV": {"Zn": -0.2, "Al": -1.1}, "in_equilibrium_with": ["solid Zn₃P₂ from the Materials Project", "solid ZnP₂ from the Materials Project", "solid AlP from the Materials Project"]}}, "bader_charges": {"method": "Bader's partition of r²SCAN's density in our DFT code, on VASP's structures and spins, in units of e. They are usually much smaller than formal charges.", "by_the_cell's_charge": {"−1": {"guest": 0.65, "atom_that_it_replaces": 2.21, "nearest_neighbours": [{"element": "P", "count": 4, "mean_charge": -0.92, "in_the_perfect_crystal": -1.24}]}}}, "second_code": {"method": "Our DFT code repeated the stable states in r²SCAN as single points on VASP's structures and spins, with its own PAW files and its own energies of the elements. It then searched each for a lower electronic state, with the spin free and the atoms held. The structures, the band edges, any change in a larger supercell and any hydrogen-like estimate are taken from the first calculation, so those aren't checked.", "formation_energy_from_the_elements_in_mid_gap": {"VASP_eV": 0.85, "dft_eV": 0.83, "difference_as_percent": -2.2}, "search_by_charge": {"−1": "It found no state more than 0.05 eV lower."}}}, "HSE06": {"method": {"name": "HSE06 supercell at one k-point, with the atoms relaxed from where r²SCAN left them after a search in PBEsol, and corrected for its size, with r²SCAN's changes of energy in a larger supercell of 96 atoms", "program": "Our DFT code, after the semilocal runs in VASP 6.6.1, with our own scripts for the search, the relaxations and the size correction", "known_error": "As it's run here, 22 levels of single acceptors were 0.12 eV from measured ones on average, or 29% of their mean depth. It gave no value for 2 more, which may be the harder ones. The tests of the method as it's run here weren't blind: the calculation, and our rules for which values count, were refined after results on those cases had been seen, though nothing was fitted to them."}, "values": {"host_band_gap_eV": 2.29, "stable_charges": [0, -1], "transition_levels": [{"charges": "0/-1", "rests_on": "a hydrogen-like model with r²SCAN's band mass", "above_valence_band_eV": 0.08, "below_conduction_band_eV": 2.21, "kind": "shallow acceptor"}]}}, "DD-RSH-CAM": {"method": {"name": "DD-RSH-CAM supercell at one k-point, with the atoms relaxed from where r²SCAN left them after a search in PBEsol, and corrected for its size, with r²SCAN's changes of energy in a larger supercell of 96 atoms", "program": "Our DFT code, after the semilocal runs in VASP 6.6.1, with our own scripts for the search, the relaxations and the size correction", "known_error": "As it's run here, 20 levels of single acceptors were 0.53 eV from measured ones on average, or 122% of their mean depth, and mostly too deep. We count that as a miss. It gave no value for 4 more, which may be the harder ones. The tests of the method as it's run here weren't blind: the calculation, and our rules for which values count, were refined after results on those cases had been seen, though nothing was fitted to them."}, "values": {"host_band_gap_eV": 2.37, "stable_charges": [0, -1], "transition_levels": [{"charges": "0/-1", "rests_on": "a hydrogen-like model with r²SCAN's band mass", "above_valence_band_eV": 0.08, "below_conduction_band_eV": 2.3, "kind": "shallow acceptor"}]}}}, "agreement": "The functionals r²SCAN, HSE06 and DD-RSH-CAM agree that this defect can turn negative (an acceptor level), and that it is stable at a charge of 0 and −1. A level counts here however deep it is, and needn't dope the crystal. The one level that can be compared is (0/−1): r²SCAN, HSE06 and DD-RSH-CAM make it shallow by the same hydrogen-like model, and differ by under 1% of the gap. These results aren't independent: the hybrids start from r²SCAN's structures and spins, or from each other's, and try no other charge, and r²SCAN takes HSE06's band edges.", "formation_energy_from_the_elements_in_mid_gap": {"about": "The guest comes from its element at 0 K, and any atom that it replaces returns to its own, so no compound limits their chemical potentials. The Fermi level is in the middle of HSE06's gap, and each method has its own lowest charge there. The elements have r²SCAN's structures and magnetic orders in each method, but for weak moments and moves worth under 0.05 eV, and any change that r²SCAN found in a larger supercell is added in each. Unless it's noted otherwise, the r²SCAN and rev-vdW-DF2 values are VASP's, shifted by our DFT code's difference from it on single points in r²SCAN. The HSE06 value comes from the same code and supercells as its levels, with no dispersion forces. The rev-vdW-DF2 value comes from single points in VASP on r²SCAN's structures and spins, at each charge within 0.5 eV of the lowest in r²SCAN. HSE06's and rev-vdW-DF2's formation energies haven't been checked against measurements.", "r²SCAN": {"program": "VASP, shifted towards our DFT code", "charge": -1, "energy_eV": 0.83}, "HSE06": {"program": "our DFT code", "charge": -1, "energy_eV": 0.89, "by_charge_with_fermi_level_at_valence_band_top_eV": {"−1": 2.03}}, "rev-vdW-DF2": {"program": "VASP, shifted towards our DFT code", "charge": -1, "energy_eV": 0.8}, "agreement": {"on_the_sign": "they agree", "spread_eV": 0.09, "spread_as_percent_of_the_mean_size": 11}}, "explaining_quantities": {"about": "These are for the first supercell, and the charges that came out stable, except those whose energy is only an estimate. Each functional relaxes from the last one's structure, and stops once it's predicted to gain under 8 meV more (16 in r²SCAN, after its first step), so distances may be a few hundredths of an Å off its own minimum, or still the last one's. One k-point can split bonds that should be equal, by as much as 6% for a soft centre in a narrow gap, and so a splitting of that size doesn't show a real distortion. A guest's move off its site may be false too. Orbitals are Kohn–Sham ones at the supercell's one k-point, which misses the band edges, and count from that functional's own valence-band top with no correction for the cell's charge, so they aren't transition levels. The nearest atoms needn't all be bonded.", "host_band_edges_on_r²SCAN's_structure_with_the_mean_potentials_aligned": {"r²SCAN": {"valence_band_top_eV": 0.0, "conduction_band_bottom_eV": 1.89}, "HSE06": {"valence_band_top_eV": -0.26, "conduction_band_bottom_eV": 2.03}}, "host_static_permittivity_in_r²SCAN_principal_values": [10.9, 10.9, 10.9], "r²SCAN": {"moments_and_shares": "within VASP's atomic spheres", "nearest_atoms_of_the_replaced_atom_Å": {"P": [2.36, 2.36, 2.36, 2.36]}, "by_charge": {"-1": {"no_atom_moved_in_this_functional": true, "nearest_atoms_Å": {"P": [2.34, 2.34, 2.34, 2.34]}, "guest_off_its_site_Å": 0.0, "largest_move_of_a_host_atom_Å": 0.04, "the_cell's_moment_μB": 0, "highest_filled_orbital": {"eV": -0.39, "percent_on_the_guest": 8}, "lowest_empty_orbital": {"eV": 2.2, "percent_on_the_guest": 2}}}}, "HSE06": {"moments_and_shares": "Hirshfeld's and Voronoi's, in our DFT code", "nearest_atoms_of_the_replaced_atom_Å": {"P": [2.36, 2.36, 2.36, 2.36]}, "by_charge": {"-1": {"nearest_atoms_Å": {"P": [2.36, 2.36, 2.36, 2.36]}, "guest_off_its_site_Å": 0.0, "largest_move_of_a_host_atom_Å": 0.03, "the_cell's_moment_μB": 0, "highest_filled_orbital": {"eV": -0.43, "percent_on_the_guest": 5}, "lowest_empty_orbital": {"eV": 2.62, "percent_on_the_guest": 1}}}}, "DD-RSH-CAM": {"moments_and_shares": "Hirshfeld's and Voronoi's, in our DFT code", "nearest_atoms_of_the_replaced_atom_Å": {"P": [2.35, 2.35, 2.35, 2.35]}, "by_charge": {"-1": {"nearest_atoms_Å": {"P": [2.37, 2.37, 2.38, 2.38]}, "guest_off_its_site_Å": 0.0, "largest_move_of_a_host_atom_Å": 0.03, "the_cell's_moment_μB": 0, "highest_filled_orbital": {"eV": -0.41, "percent_on_the_guest": 5}, "lowest_empty_orbital": {"eV": 2.74, "percent_on_the_guest": 1}}}}}, "structure": {"host": {"relaxed_in": "r²SCAN", "relaxed_by": "our DFT code", "cell": {"a": 5.459}, "sites": [["Ga", "3c", 0, 0.5, 0.5], ["Al", "1a", 0, 0, 0], ["P", "4e", 0.25, 0.25, 0.25]], "starting_structure": "an ordered model of a disordered alloy, made by putting other elements into a structure from the Materials Project or the Crystallography Open Database and relaxing it with the learned potential PET-OMat"}, "defect_in_r²SCAN": {"supercell_vectors_Å": [[-5.459, -5.459, 5.459], [-5.459, 5.459, 5.459], [-5.459, 0.0, -10.919]], "the_16_nearest_atoms_from_the_guest_by_charge_Å": {"-1": [["P", -1.35, -1.35, 1.35], ["P", 1.35, -1.35, -1.35], ["P", 1.35, 1.35, 1.35], ["P", -1.35, 1.35, -1.35], ["Ga", -2.72, -0.03, 2.71], ["Ga", 2.71, 0.03, 2.72], ["Ga", -2.71, 2.72, -0.03], ["Ga", 0.02, 2.72, 2.71], ["Ga", 2.71, 2.72, 0.02], ["Ga", -2.71, 0.03, -2.72], ["Ga", 2.72, -0.03, -2.72], ["Ga", -0.02, 2.72, -2.72], ["Ga", 2.72, -2.72, -0.03], ["Ga", -2.72, -2.72, 0.03], ["Ga", -0.03, -2.72, 2.72], ["Ga", 0.03, -2.72, -2.72]]}}}, "notes": {"on all the methods": ["Charges from +3 to −1 were calculated, in a supercell of 48 atoms whose images lie 9.5 Å apart. There, at one mean-value k-point, away from Γ, VASP relaxed 26 defect structures with PBEsol, and then, with r²SCAN, the best at each charge that the defect held. A relaxation stops, often at its first step in the second functional, once it is predicted to gain under 4 meV more in the first or 8 meV in the second (16 after its first step), and that gain is counted. One that runs out of steps may have up to 50 meV left. The size correction (after Kumagai and Oba) uses a static permittivity of 10.9. Of the structures in PBEsol, 8 began from random distortions, at charges of 0 and −1. Where PBEsol left other forms near the best there, the lowest few were relaxed in r²SCAN too. Last, two in PBEsol began from the best structure of a nearby charge. That stage found no clearly lower state that is counted.", "Only the nearest neighbours are listed, so longer bonds may be left out.", "Every value leaves out spin–orbit coupling, which in r²SCAN narrows the host's gap by 0.02 eV (1%).", "The host was relaxed with its symmetry kept. On a coarser k-mesh that both codes took, VASP's gap with the supercell's PAW files differs from our DFT code's in HSE06 by +0.000 eV (+0.0%), and in DD-RSH-CAM by +0.007 eV (+0.3%).", "DD-RSH-CAM's share of exact exchange comes from the electronic permittivity in r²SCAN, and wasn't made self-consistent. Fitted to the screening in the random-phase approximation on r²SCAN's bands, its inverse range is 1.25 Å⁻¹.", "The search can still miss a lower structure. In 91 settled defects of a random sample, twelve further random starting structures at each charge that they held lowered the least energy at some Fermi level by over 0.1 eV in 11, in r²SCAN's first supercell. The median of those falls was 0.4 eV (17% of the gap), and the largest 1.9 eV. Counting unstable charges too, 27 of 424 states fell by over 0.1 eV. This record's values include no such further random structures.", "To scale any error here, 0.1 eV is 4.4% of this crystal's gap in HSE06. The tests and other runs of ours that the methods' notes cite mostly used earlier builds of the programs."], "on r²SCAN": ["Aligned by the mean electrostatic potential, HSE06's valence-band top lies 0.26 eV below r²SCAN's, and its conduction-band bottom 0.14 eV above r²SCAN's, whose gap is 1.89 eV with the supercell's settings. Unless it is said below, a deep level stays put while those edges move, so its depth changes by that edge's shift.", "With r²SCAN, VASP also relaxed the states that are stable or nearly so in a larger supercell, of 96 atoms whose images lie 13.4 Å apart, and corrected them likewise. That changed their energies by 0.00 eV at −1. The results include those changes, while the structures are the first cell's. Any other charge takes the change of the nearest one that was repeated. Counting from the valence-band top, the first cell alone gave (0/−1) shallow, about 0.076 eV from the valence-band top by a hydrogen-like model.", "The level (0/−1) is shallow: no deeper state of its hole was found by a search that began in PBEsol, and a hydrogen-like model with a calculated band mass of 0.67 free-electron masses binds it by roughly 0.076 eV.", "At a charge of −1, it has 4 P at 2.34 Å, where Al had 4 P at 2.36 Å.", "These energies put the crystal 3 meV per atom above its competing phases of other formulas, which is within the functional's error, so it is taken as level with them, which narrows the chemical potentials' range or fixes them.", "With the Fermi level at the valence-band top, the formation energy is 3.89 eV at a charge of +3, 2.81 eV at +2 and 2.10 eV at +1. By these runs those charges are never stable, and in a larger cell the defect may not keep them.", "With the Fermi level less than 1.21 eV below the conduction-band bottom its energy is below zero, so it would form until it had pushed the Fermi level back.", "The chemical potentials rest on energies at 0 K in r²SCAN, by our DFT code, of the elements, the host and any competing phases, each relaxed within its symmetry and searched for lower magnetic states in small cells. Those phases were picked from lists of known and predicted crystals by earlier calculations and learned potentials' estimates, so one may have been missed. Unmeasured cells that seem to be only the host with a little of the guest weren't counted."], "on HSE06": ["Our DFT code then relaxed the perfect cell and five of the defect's structures in HSE06, on the same lattice. The perfect cell's atoms hardly moved. The valence-band top and the gap of 2.29 eV are HSE06's by our DFT code for the crystal's own cell, whose atoms were relaxed likewise, but on a k-mesh and with its symmetry kept. That hardly changed the gap.", "At each structure's end our DFT code searched for a lower electronic state, with the net spin free. The atoms were held in that search, so it can miss a state that is lower only once they have moved. For the states that count it found none more than 0.03 eV lower.", "With r²SCAN, VASP also relaxed the states that are stable or nearly so in a larger supercell, of 96 atoms whose images lie 13.4 Å apart, and corrected them likewise. That changed their energies by 0.00 eV at −1. HSE06 wasn't run in that cell, and its energies at those charges are given the same changes. Any other charge takes the change of the nearest one that was repeated.", "As the Fermi level rises through the gap, the defect's charge goes from 0 to −1. (0/−1) is shallow: no deeper state of its hole was found, and a hydrogen-like model with a calculated band mass of 0.67 free-electron masses binds it by roughly 0.076 eV. No positive state was found to be stable in the gap (though the crossing (+1/−1) lies only 0.48 eV inside the valence band).", "Counting from the valence-band top, the study from r²SCAN's energies, in the same gap, has (0/−1) shallow, about 0.076 eV from the valence-band top by a hydrogen-like model.", "At a charge of −1, it has 4 P at 2.36 Å, where Al had 4 P at 2.36 Å.", "The defect's own relaxation in HSE06 gained 0.07 eV at +3, 0.05 eV at +2, 0.02 eV at +1, 0.01 eV at 0 and 0.01 eV at −1.", "A shallow level's depth isn't the hybrid's own, since the model takes the mass and permittivity that the study in r²SCAN used."], "on DD-RSH-CAM": ["Our DFT code then relaxed the perfect cell and five of the defect's structures in DD-RSH-CAM, on the same lattice. The perfect cell's atoms moved by up to 0.01 Å, which gained 0.01 eV, and the defect's structures were given the same moves beforehand. The valence-band top and the gap of 2.38 eV are DD-RSH-CAM's by our DFT code for the crystal's own cell, whose atoms were relaxed likewise, but on a k-mesh and with its symmetry kept. That widened the gap by 0.01 eV. DD-RSH-CAM's share of exact exchange falls from 100% at short range to 11% at long range, which is the inverse of the crystal's electronic permittivity, and is half way between at 0.4 Å.", "At each structure's end our DFT code searched for a lower electronic state, with the net spin free. The atoms were held in that search, so it can miss a state that is lower only once they have moved. For the states that count it found none more than 0.03 eV lower.", "With r²SCAN, VASP also relaxed the states that are stable or nearly so in a larger supercell, of 96 atoms whose images lie 13.4 Å apart, and corrected them likewise. That changed their energies by 0.00 eV at −1. DD-RSH-CAM wasn't run in that cell, and its energies at those charges are given the same changes. Any other charge takes the change of the nearest one that was repeated.", "As the Fermi level rises through the gap, the defect's charge goes from 0 to −1. (0/−1) is shallow: no deeper state of its hole was found, and a hydrogen-like model with a calculated band mass of 0.67 free-electron masses binds it by roughly 0.076 eV. No positive state was found to be stable in the gap (though the crossing (+1/−1) lies only 0.43 eV inside the valence band).", "Counting from the valence-band top, the study from r²SCAN's energies, in HSE06's gap of 2.3 eV, has (0/−1) shallow, about 0.076 eV from the valence-band top by a hydrogen-like model.", "At a charge of −1, it has 4 P at 2.37 Å, where Al had 4 P at 2.35 Å.", "The defect's own relaxation in DD-RSH-CAM gained 0.09 eV at +3, 0.05 eV at +2, 0.03 eV at +1, 0.04 eV at 0 and 0.05 eV at −1.", "A shallow level's depth isn't the hybrid's own, since the model takes the mass and permittivity that the study in r²SCAN used."]}, "run_times": ["HSE06 single point, with a search for lower states, in our DFT code (48 atoms): 96 s on 8 vCPUs (AMD EPYC).", "HSE06 relaxation, with a search for lower states, in our DFT code, 6 runs (48 atoms): 35 to 469 s each on 8 vCPUs (AMD EPYC, Intel Xeon).", "HSE06 band edges of the host in our DFT code (8 atoms): 6 s on 16 vCPUs (AMD EPYC).", "HSE06 relaxation of the host's own cell in our DFT code (8 atoms): 9 s on 8 vCPUs (AMD EPYC).", "HSE06 band edges of the host in our DFT code (8 atoms): 7 s on 8 vCPUs (AMD EPYC).", "DD-RSH-CAM single point, with a search for lower states, in our DFT code (48 atoms): 88 s on 8 vCPUs (AMD EPYC).", "DD-RSH-CAM relaxation, with a search for lower states, in our DFT code, 6 runs (48 atoms): 55 to 283 s each on 8 vCPUs (AMD EPYC, Intel Xeon).", "DD-RSH-CAM band edges of the host in our DFT code (8 atoms): 7 s on 16 vCPUs (AMD EPYC).", "DD-RSH-CAM relaxation of the host's own cell in our DFT code (8 atoms): 35 s on 8 vCPUs (Intel Xeon).", "DD-RSH-CAM band edges of the host in our DFT code (8 atoms): 15 s on 8 vCPUs (AMD EPYC).", "HSE06 single point of a reference in our DFT code, 2 runs (1 to 2 atoms): 11 to 15 s each on 8 vCPUs (AMD EPYC).", "r²SCAN single point, with a search for lower states, in our DFT code, 2 runs (48 atoms): 28 to 35 s each on 8 vCPUs (AMD EPYC, Intel Xeon).", "r²SCAN single point of a reference in our DFT code, 2 runs (1 to 2 atoms): 3 to 7 s each on 8 vCPUs (AMD EPYC, Intel Xeon)."]}